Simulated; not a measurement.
{"formula": "RbCaCeBr6", "space_group": "P-31c", "property": "refractive index and optical absorption", "method": {"name": "r²SCAN+U by independent particles, moved to HSE06's gap, without excitons, local fields, phonons or spin–orbit coupling", "program": "dft", "known_error": "We have no test on magnets, and in our tests on 54 other crystals with direct gaps over 1.2 eV, it missed the refractive index measured below the gap by 3% on average."}, "notes": ["Spin–orbit coupling, which is left out, splits a partly filled f shell, and may change the gap and this spectrum markedly.", "The onsets share the error of HSE06's gap. We have no test on such magnets, and in our tests on 44 magnetic insulators of 3d metals HSE06 missed the measured gap by 0.7 eV on average.", "The remaining notes are on the crystal's structure and ground state.", "In our tests on UO₂, CeO₂ and CeF₃, the gap in r²SCAN+U was about 1 to 3 eV too narrow (against the measured gaps in Chen and Kaltsoyannis, J. Phys. Chem. C 126, 11426, 2022; Lukens et al., Chemical Science, 2023; and Itoh et al., Journal of Luminescence, 2009).", "r²SCAN+U can choose the wrong magnetic order, or give one to a crystal that really has none."], "caution": "Some of these results are doubtful; see the notes after them.", "structure": {"cell": {"a": 7.585, "c": 14.665}, "sites": [["Rb", "2b", 0, 0, 0], ["Ca", "2c", "1/3", "2/3", 0.25], ["Ce", "2d", "2/3", "1/3", 0.25], ["Br", "12i", 0.0026, 0.373, 0.1369]], "relaxed_in": "r²SCAN+U (U = 1 eV on Ce)", "starting_structure": "a calculated one from the Alexandria database"}, "values": {"refractive_index_at_long_wavelengths": 1.6, "electronic_permittivity": 2.55, "refractive_index_at_589_nm": 1.61, "refractive_index_at_589_nm_by_polarisation": {"across c": 1.62, "along c": 1.61}, "birefringence_at_long_wavelengths": 0.013, "birefringence_at_589_nm": 0.014, "abbe_number": 50, "onset_of_direct_absorption_at_1_per_μm_eV": 6.27, "onset_above_band_gap_eV": 1.45, "onset_of_direct_absorption_at_10_per_μm_eV": 7.24, "direct_absorption_at_589_nm_per_μm": 0, "efficiency_of_an_ideal_solar_cell_0.5_μm_thick_by_direct_absorption_percent": 0.0}, "ground_state": {"method": "r²SCAN+U", "program": "dft", "energy_above_hull_meV_per_atom": 16, "magnetic_order": "ferromagnetic", "kind_of_order_is_decided_in_this_method": false}, "notes_on_the_results": {"notes": ["Every transition is moved up by 2.68 eV, which makes the least direct gap 4.82 eV, as in HSE06. That is also its band gap.", "The transition across r²SCAN+U's least direct gap, at M, is forbidden or nearly so: its Kane energy 2|p|²/m is under 0.01 eV. No transition at that point up to 3.0 eV higher has a mean Kane energy of 1 eV.", "Direct absorption that is under 1 per μm, but can still matter in a thick piece, begins at the least direct gap of 4.82 eV.", "The polarisations' onsets lie close together: their spread, from where one reaches 1 per μm to where all do, is 0.02 eV.", "Up to 12 eV, the mean ε₂, smoothed by 0.1 eV, has peaks of 0.34 at 6.5 eV, 3.4 at 8.4 eV, 3.9 at 9.6 eV and 4.5 at 10.2 eV.", "The shift exceeds the gap that it corrects, so the strength of the absorption near the edge is uncertain. Where that absorption is strong, the index is uncertain too, even at long wavelengths. In a magnet one shift for all transitions is crude, and those within an ion's own shell, which colour many such crystals, are missing. r²SCAN+U misplaces the f levels of Ce, so the transitions from or to them are unreliable.", "The remaining notes are on the crystal's structure and ground state.", "The magnetic order is undecided, since the lowest states are too close to rank with confidence. The spins lie 7.6 Å or more apart and hardly couple, so they would be paramagnetic at all but the lowest temperatures."]}, "run_times": {"this_property": ["HSE06 single point with band energies (18 atoms, 12 k-points, bands at 3 k-points, spin-polarised): 8.6 min on 16 vCPUs (Intel Xeon).", "r²SCAN+U single point with independent-particle optics, 2 runs (18 atoms, 75 k-points, spin-polarised): 48 s (1 k-point for the optics, 74 empty bands) and 24 min (156 empty bands, k·p interpolation between the k-points) on 16 vCPUs (Intel Xeon).", "Together these used 8.9 vCPU-hours."]}}